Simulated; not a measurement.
{"formula": "HfNiCuZn", "space_group": "F-43m", "property": "orbital make-up of the electronic states", "method": {"name": "r²SCAN, with Löwdin's projections of the states", "program": "our DFT code", "known_error": "In our tests on 61 crystals, our DFT code and VASP agreed within 0.05 eV on a centre and 1 point on a share nine times in ten, but another choice of orbitals often changes a share by 10 to 60% of itself, and typically moves a centre by 0.1 eV, or by 0.3 for an early metal's d and 0.7 for a metal's p."}, "notes": ["Our DFT code projects the states on free atoms' orbitals, made orthogonal by Löwdin's method, and our own script averages over energy, so counts and shares are approximate.", "A shell's centre is the mean energy of the middle 80% of its filled states, over all its element's atoms, and its marks are the means around their 10% and 90% points. Its count includes its share of the bonds, so a formally empty shell has one too.", "In our tests against measurement (in arXiv:1505.05245 and arXiv:2007.11150), r²SCAN put the d states of Zn and Cd 1.6 to 3.2 eV too high.", "Energies are from the Fermi level, and states are counted down to −12 eV, or −17 for Hf 5d and Zn 3d. A shell may have gaps between its marks, so its centre is a mean and needn't be a level. Weight in a distant band can pull a mark far out, and the centre too.", "Densities of states are of both spins, and are converged to about 5%, except beside narrow peaks and in dips. Those at the Fermi level are averaged over about 0.1 eV, so beside a steep edge they take in its tail.", "The rest of the states lies in shells that aren't named, such as most elements' outer s, or in no orbital, as between the atoms. Most metals' empty p shells aren't projected on, so their neighbours' counts and shares take in part of that weight.", "These states are calculated without spin–orbit coupling, which would split Hf 5d."], "structure": {"cell": {"a": 6.069}, "sites": [["Hf", "4a", 0, 0, 0], ["Ni", "4c", 0.25, 0.25, 0.25], ["Cu", "4d", 0.75, 0.75, 0.75], ["Zn", "4b", 0.5, 0.5, 0.5]], "relaxed_in": "r²SCAN", "starting_structure": "a calculated one from the Open Quantum Materials Database"}, "values": {"filled_shells": {"Hf 5d": {"electrons_per_atom": 3.6, "centre_eV": -2.64, "lower_mark_eV": -5.7, "upper_mark_eV": -0.4}, "Ni 3d": {"electrons_per_atom": 8.9, "centre_eV": -1.97, "lower_mark_eV": -3.2, "upper_mark_eV": -1.0}, "Cu 3d": {"electrons_per_atom": 9.7, "centre_eV": -3.67, "lower_mark_eV": -4.4, "upper_mark_eV": -2.6}, "Zn 3d": {"electrons_per_atom": 9.9, "centre_eV": -7.22, "lower_mark_eV": -7.4, "upper_mark_eV": -6.8}}, "states_at_the_fermi_level_per_eV_per_atom": 0.63, "mean_states_per_eV_per_atom_in_ranges_from_the_fermi_level": {"−1.5 to 0 eV": 0.58, "−0.3 to 0 eV": 0.59, "0 to 0.3 eV": 0.62, "0 to 1.5 eV": 0.33}, "shares_at_the_fermi_level_percent": {"Hf 5d": 47, "Ni 3d": 25, "Cu 3d": 7, "Zn 3d": 1, "the rest": 20}, "states_at_the_fermi_level_per_eV_per_atom_of_its_element": {"Hf 5d": 1.19, "Ni 3d": 0.63, "Cu 3d": 0.18, "Zn 3d": 0.014}}, "ground_state": {"method": "r²SCAN", "program": "our DFT code", "energy_above_hull_meV_per_atom": 53, "magnetic_order": "none"}, "notes_on_the_results": {"notes": ["Within 1.5 eV of the Fermi level the density of states, per eV and atom and averaged over about 0.1 eV, is highest (0.84) at the lower end of that range. Within 1.5 eV of the Fermi level it is lowest (0.18) at +0.90 eV."]}, "run_times": {"this_property": ["Our DFT code, r²SCAN single point with density of states (4 atoms, 10×10×10 k-mesh, 19×19×19 k-mesh for the density of states): 27 s on 4 vCPUs (AMD EPYC)."]}}